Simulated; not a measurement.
{"material": "VNi₂ on β-Ga₂O₃(100)", "family": "contacts to zinc oxide and gallium oxide", "design": {"semiconductor": "beta-Ga2O3", "face": "(100)", "contact": "VNi2"}, "name": "VNi₂ on β-Ga₂O₃(100)", "semiconductor": "beta-Ga2O3", "semiconductor_face": "(100)", "contact": "VNi2", "contact_structure": "relaxed from COD 1523674", "contact_space_group": "Immm", "spin": "none, so any magnetic order is left out", "terminating_element": null, "segregated_element": null, "method": "Periodic cells of alternating semiconductor and contact, each with two interfaces and its own orientation of the contact, which takes the strain. The learned potential PET-MAD chose each cell's endings and arrangement. The DFT code then relaxed all but the semiconductor's middle in r²SCAN (PAW, 480 eV). A barrier joins r²SCAN's Fermi level to the bulk's HSE06 band edges through the electrostatic potential in that middle. It and the interface energy are means of the cell's two interfaces. The interface energy is against the bulk semiconductor and the strained contact, whose strain energy is the learned potential's, at the chemical potentials given, which are in the middle of any range that is left free, and against the pure element for any added atoms. That with no reservoir has each cell at the potentials that favour it least, of those that the two crystals allow. A relaxation has settled once its forces are under 0.12 eV/Å and the next step promises under 0.03 eV, or once they are under 0.35 eV/Å and two steps have gained under 0.03 eV.", "check_against_measurements": {"summary": "This method failed its comparison with measurements on such contacts. Against published electron barriers of 28 contacts on ZnO and β-Ga₂O₃, it was 0.57 eV off (root mean square), and 0.28 eV too low on average. The difference between two contacts was 0.75 eV off, which is worse than the 0.25 eV of predicting none, as it makes barriers vary with the metal far more than measured ones do. Compounds and interface energies are unchecked. That comparison came before the search was made to favour stoichiometric faces, and a rerun of most of its cases was still worse than predicting none. The calculated gaps of ZnO and β-Ga₂O₃ are only 2.50 and 4.19 eV, against a measured 3.35 (as quoted in Allen's thesis, University of Canterbury, 2008) and 4.88 (as quoted by Mock et al., Physical Review B 96, 245205, 2017), so hole barriers are probably too low. So these values are this method's, and aren't known to be a real contact's.", "properties": {}}, "notes": ["every interface is clean and at 0 K; the search lets the outer 3 to 4 Å of each crystal mix, which for a reactive metal can take up most or all of the contact, as that may be only 11 Å thick", "the search is short and can miss the lowest arrangement, and the barriers have no image lowering or band bending", "the k-mesh is shifted to leave out the zone's centre, so states at a band's very edge aren't sampled; a negative barrier means that the Fermi level lies in the band, and its size is rough", "in choosing the cells, any more or less O than a stoichiometric face has was priced at whichever end of the semiconductor's range of chemical potentials favours it least"], "caution": "Some of these results are doubtful; see the notes after them.", "electron_barrier_eV": 0.31, "hole_barrier_eV": 3.88, "hse06_band_gap_eV": 4.19, "interface_energy_J_per_m2": 1.38, "interface_energy_with_no_reservoir_J_per_m2": 1.87, "values_are": "means over the cells", "cells_without_a_result": 0, "barrier_standard_error_eV": 0.14, "barrier_standard_error_is": "from the 0.27 eV by which such a contact's cells usually scatter", "chemical_potentials_against_the_elements_eV": {"Ga": -2.61, "O": -1.74, "V": -0.34, "Ni": -0.17}, "cells": [{"contact_face": "(101)", "contact_strains_percent": [1.7, -1.0], "area_angstrom2": 70.6, "formula": "Ga60Ni50O90V29", "electron_barrier_eV": 0.31, "hole_barrier_eV": 3.88, "interface_energy_J_per_m2": 1.86, "k_mesh": [4, 4, 1], "largest_force_eV_per_angstrom": 0.058, "relaxation_settled": true, "thickest_mixed_layer_angstrom": 0.2, "contact_atoms": 79, "contact_atoms_over_3.6_angstrom_from_the_semiconductors": 46, "structure_from_the_learned_potential": {"lattice_angstrom": [[3.038, 5.808, 0.0], [-9.115, 5.808, 0.0], [-1.483, 1.388, 35.512]], "species": ["V", "V", "V", "V", "V", "Ni", "Ni", "Ni", "Ni", "Ni", "Ni", "Ni", "Ni", "Ni", "Ni", "V", "V", "V", "V", "V", "Ni", "Ni", "Ni", "Ni", "Ni", "O", "O", "V", "O", "Ga", "V", "O", "Ga", "O", "Ga", "Ga", "Ga", "Ga", "O", "O", "O", "O", "O", "O", "O", "O", "Ga", "Ga", "Ga", "Ga", "Ga", "Ga", "Ga", "Ga", "O", "O", "O", "O", "O", "O", "O", "O", "O", "O", "O", "O", "O", "O", "O", "O", "Ga", "Ga", "Ga", "Ga", "Ga", "Ga", "Ga", "Ga", "O", "O", "O", "O", "O", "O", "O", "O", "Ga", "Ga", "Ga", "Ga", "Ga", "Ga", "Ga", "Ga", "O", "O", "O", "O", "O", "O", "O", "O", "O", "O", "O", "O", "O", "O", "O", "O", "Ga", "Ga", "Ga", "Ga", "Ga", "Ga", "Ga", "Ga", "O", "O", "O", "O", "O", "O", "O", "O", "Ga", "Ga", "Ga", "Ga", "Ga", "Ga", "Ga", "Ga", "O", "O", "O", "O", "O", "O", "O", "O", "O", "O", "O", "O", "O", "O", "O", "Ga", "Ga", "O", "Ga", "Ga", "Ga", "Ga", "Ga", "Ga", "O", "O", "O", "O", "O", "O", "O", "O", "Ga", "Ga", "Ga", "Ga", "Ga", "O", "O", "O", "O", "Ga", "V", "V", "O", "Ni", "Ni", "Ni", "V", "Ni", "Ni", "V", "V", "V", "V", "Ni", "Ni", "Ni", "Ni", "Ni", "Ni", "Ni", "Ni", "Ni", "Ni", "V", "V", "V", "V", "V", "Ni", "Ni", "Ni", "Ni", "Ni", "Ni", "Ni", "Ni", "Ni", "Ni", "V", "V", "V", "V", "V", "Ni", "Ni", "Ni", "Ni", "Ni", "Ni", "Ni", "Ni", "Ni", "Ni"], "cartesian_positions_angstrom": [[0.406, 1.852, -15.439], [-4.972, 9.988, -15.374], [-0.136, 5.259, -15.4], [-4.309, 6.556, -15.358], [-3.783, 3.042, -15.366], [2.172, 5.616, -14.632], [-5.623, 4.668, -14.571], [-6.23, 7.984, -14.55], [-1.987, 6.893, -14.561], [-1.465, 3.326, -14.502], [-7.674, 6.136, -13.997], [0.328, 7.108, -13.967], [-3.808, 8.458, -13.759], [0.889, 3.479, -13.758], [-3.264, 4.937, -13.764], [-5.832, 9.83, -13.123], [-0.564, 1.568, -12.981], [-1.054, 5.081, -12.914], [-5.162, 6.596, -12.877], [-4.609, 3.264, -12.704], [-6.626, 4.783, -12.404], [1.359, 5.359, -12.375], [-2.642, 6.788, -12.252], [-7.371, 7.434, -12.081], [-3.144, 1.382, -11.727], [-4.279, 7.021, -11.167], [-1.315, 4.256, -11.059], [-3.155, 8.708, -10.978], [-4.724, 9.9, -10.976], [0.153, 2.982, -10.839], [-2.856, 3.293, -10.784], [-4.574, 4.011, -10.793], [-6.256, 8.8, -10.662], [1.498, 4.375, -10.686], [-7.64, 6.016, -10.242], [-1.459, 6.116, -10.121], [1.435, 6.191, -10.034], [-4.562, 5.701, -9.874], [0.004, 0.167, -9.079], [-6.164, 5.838, -9.056], [-2.951, 5.766, -9.022], [-0.049, 5.918, -8.919], [-3.037, 8.622, -8.964], [-3.005, 2.921, -8.919], [-0.0, 2.928, -8.894], [-6.066, 8.669, -8.829], [-4.566, 2.904, -7.874], [1.504, 2.956, -7.804], [-1.496, 2.957, -7.803], [-4.514, 8.742, -7.832], [-9.108, 5.78, -7.095], [-6.099, 5.772, -7.06], [-3.023, 5.746, -7.037], [0.001, 5.753, -7.026], [-4.571, 4.559, -7.113], [1.539, 4.568, -6.983], [-4.555, 10.359, -7.012], [-1.521, 4.535, -6.916], [-4.545, 7.134, -6.917], [-1.51, 1.359, -6.89], [-7.594, 7.158, -6.89], [-1.536, 7.164, -6.883], [-3.053, 5.958, -5.07], [-0.002, 5.969, -5.064], [-6.062, 5.954, -5.082], [0.008, 0.152, -5.078], [-3.038, 8.578, -4.931], [-3.038, 2.77, -4.931], [-6.076, 8.578, -4.931], [0.0, 2.77, -4.931], [-1.519, 7.369, -4.864], [-1.519, 1.561, -4.864], [-4.557, 7.369, -4.864], [-7.596, 7.369, -4.864], [-3.038, 4.38, -4.054], [0.0, 4.38, -4.054], [-6.076, 4.38, -4.054], [-6.076, 10.188, -4.054], [-1.519, 4.423, -3.02], [1.519, 4.423, -3.02], [-4.557, 4.423, -3.02], [-4.557, 10.231, -3.02], [-1.519, 7.234, -2.931], [-1.519, 1.426, -2.931], [-4.557, 7.234, -2.931], [-7.596, 7.234, -2.931], [0.0, 7.276, -1.897], [0.0, 1.469, -1.897], [-3.038, 7.276, -1.897], [-6.076, 7.276, -1.897], [-1.519, 4.288, -1.087], [1.519, 4.288, -1.087], [-4.557, 4.288, -1.087], [-4.557, 10.096, -1.087], [0.0, 3.079, -1.02], [-6.076, 8.886, -1.02], [-3.038, 3.079, -1.02], [-3.038, 8.886, -1.02], [0.0, 5.69, -0.913], [-6.076, 11.498, -0.913], [-3.038, 5.69, -0.913], [-6.076, 5.69, -0.913], [-1.519, 4.504, 0.913], [1.519, 4.504, 0.913], [-4.557, 4.504, 0.913], [-4.557, 10.312, 0.913], [-1.519, 7.116, 1.02], [-1.519, 1.308, 1.02], [-4.557, 7.116, 1.02], [-7.596, 7.116, 1.02], [0.0, 5.907, 1.087], [0.0, 0.099, 1.087], [-3.038, 5.907, 1.087], [-6.076, 5.907, 1.087], [-1.519, 2.918, 1.897], [1.519, 2.918, 1.897], [-4.557, 2.918, 1.897], [-4.557, 8.726, 1.897], [0.0, 2.961, 2.931], [-6.076, 8.769, 2.931], [-3.038, 2.961, 2.931], [-3.038, 8.769, 2.931], [0.0, 5.772, 3.02], [-6.076, 11.58, 3.02], [-3.038, 5.772, 3.02], [-6.076, 5.772, 3.02], [1.519, 5.814, 4.054], [-7.596, 5.814, 4.054], [-1.519, 5.814, 4.054], [-4.557, 5.814, 4.054], [0.0, 2.826, 4.864], [-6.076, 8.634, 4.864], [-3.038, 2.826, 4.864], [-3.038, 8.634, 4.864], [-7.596, 7.424, 4.931], [-4.557, 7.424, 4.931], [-1.519, 1.616, 4.931], [-1.519, 7.424, 4.931], [1.537, 4.234, 5.082], [-4.553, 10.035, 5.074], [-1.531, 4.244, 5.07], [-4.565, 4.244, 5.068], [0.053, 3.042, 6.876], [-3.037, 3.063, 6.889], [-3.088, 8.851, 6.912], [-6.082, 8.831, 6.945], [0.034, 5.666, 6.956], [-6.073, 11.454, 6.99], [-6.139, 5.689, 7.027], [-4.612, 4.481, 6.973], [-1.456, 4.441, 7.006], [-3.029, 5.626, 7.183], [-4.598, 10.238, 7.063], [1.533, 4.437, 7.125], [0.069, 1.455, 7.81], [-0.032, 7.266, 7.828], [-3.044, 7.307, 7.94], [-6.067, 7.274, 7.963], [-1.486, 1.501, 8.802], [-4.676, 4.376, 8.869], [-1.498, 7.378, 8.935], [-1.344, 4.296, 8.927], [-7.614, 7.282, 9.016], [-4.563, 7.241, 9.051], [-4.695, 10.116, 9.072], [1.529, 4.334, 9.148], [-3.009, 4.514, 9.547], [-6.15, 4.228, 9.913], [-0.009, 4.26, 10.256], [-6.111, 10.043, 10.357], [-1.286, 1.157, 10.587], [-2.755, 5.939, 10.732], [-3.287, 3.113, 10.742], [0.007, 6.151, 10.852], [-3.097, 8.496, 10.945], [-7.736, 7.478, 10.973], [-1.429, 7.422, 11.033], [-4.402, 6.922, 11.078], [-5.712, 5.456, 11.231], [-0.458, 2.801, 12.058], [-6.16, 11.546, 12.151], [-5.829, 8.297, 12.191], [-2.576, 3.494, 12.391], [-2.571, 5.893, 12.623], [-4.699, 4.567, 12.663], [-3.392, 8.457, 12.866], [0.313, 6.594, 12.764], [-6.777, 5.979, 12.858], [1.527, 3.74, 13.0], [-0.652, 4.784, 13.767], [-1.14, 8.35, 13.766], [-5.219, 9.951, 13.792], [-4.65, 6.606, 13.806], [0.342, 1.538, 13.889], [-6.519, 7.894, 14.544], [1.843, 5.54, 14.51], [-1.738, 2.728, 14.483], [-5.956, 4.362, 14.644], [-2.372, 6.623, 14.767], [-3.521, 4.578, 15.037], [0.643, 3.443, 15.373], [-7.79, 5.852, 15.409], [-0.062, 6.842, 15.452], [-4.215, 8.247, 15.462], [-1.319, 4.878, 16.16], [-1.864, 8.529, 16.183], [-6.123, 9.725, 16.163], [-5.457, 6.202, 16.149], [-0.621, 1.434, 16.218], [1.086, 5.301, 16.959], [-2.552, 2.962, 16.894], [-3.737, 10.054, 17.002], [-3.151, 6.494, 17.003], [-7.34, 7.676, 16.943], [-4.402, 4.549, 17.684], [-5.02, 8.042, 17.789], [-0.178, 3.32, 17.716], [-8.68, 5.702, 17.816], [-0.824, 6.812, 17.772], [-2.097, 4.828, 18.538], [-2.693, 8.384, 18.566], [-6.914, 9.525, 18.55], [-6.294, 6.072, 18.567], [-1.499, 1.366, 18.531], [0.293, 5.149, 19.336], [-3.375, 2.899, 19.276], [-4.534, 9.918, 19.366], [-3.94, 6.372, 19.369], [-8.194, 7.576, 19.283]]}, "structure_relaxed_in_r2scan": {"lattice_angstrom": [[3.038, 5.808, 0.0], [-9.115, 5.808, 0.0], [-1.388, 1.403, 35.494]], "species": ["V", "V", "V", "V", "V", "Ni", "Ni", "Ni", "Ni", "Ni", "Ni", "Ni", "Ni", "Ni", "Ni", "V", "V", "V", "V", "V", "Ni", "Ni", "Ni", "Ni", "Ni", "O", "O", "V", "O", "Ga", "V", "O", "Ga", "O", "Ga", "Ga", "Ga", "Ga", "O", "O", "O", "O", "O", "O", "O", "O", "Ga", "Ga", "Ga", "Ga", "Ga", "Ga", "Ga", "Ga", "O", "O", "O", "O", "O", "O", "O", "O", "O", "O", "O", "O", "O", "O", "O", "O", "Ga", "Ga", "Ga", "Ga", "Ga", "Ga", "Ga", "Ga", "O", "O", "O", "O", "O", "O", "O", "O", "Ga", "Ga", "Ga", "Ga", "Ga", "Ga", "Ga", "Ga", "O", "O", "O", "O", "O", "O", "O", "O", "O", "O", "O", "O", "O", "O", "O", "O", "Ga", "Ga", "Ga", "Ga", "Ga", "Ga", "Ga", "Ga", "O", "O", "O", "O", "O", "O", "O", "O", "Ga", "Ga", "Ga", "Ga", "Ga", "Ga", "Ga", "Ga", "O", "O", "O", "O", "O", "O", "O", "O", "O", "O", "O", "O", "O", "O", "O", "Ga", "Ga", "O", "Ga", "Ga", "Ga", "Ga", "Ga", "Ga", "O", "O", "O", "O", "O", "O", "O", "O", "Ga", "Ga", "Ga", "Ga", "Ga", "O", "O", "O", "O", "Ga", "V", "V", "O", "Ni", "Ni", "Ni", "V", "Ni", "Ni", "V", "V", "V", "V", "Ni", "Ni", "Ni", "Ni", "Ni", "Ni", "Ni", "Ni", "Ni", "Ni", "V", "V", "V", "V", "V", "Ni", "Ni", "Ni", "Ni", "Ni", "Ni", "Ni", "Ni", "Ni", "Ni", "V", "V", "V", "V", "V", "Ni", "Ni", "Ni", "Ni", "Ni", "Ni", "Ni", "Ni", "Ni", "Ni"], "cartesian_positions_angstrom": [[0.365, 1.824, -15.476], [-5.036, 9.957, -15.369], [-0.196, 5.231, -15.366], [-4.359, 6.515, -15.366], [-3.846, 3.011, -15.339], [2.114, 5.625, -14.64], [-5.688, 4.628, -14.528], [-6.261, 7.914, -14.566], [-2.05, 6.894, -14.547], [-1.515, 3.285, -14.498], [-7.743, 6.119, -13.969], [0.279, 7.094, -13.957], [-3.872, 8.4, -13.738], [0.858, 3.405, -13.776], [-3.279, 4.88, -13.767], [-5.93, 9.786, -13.21], [-0.612, 1.528, -12.938], [-1.083, 5.028, -12.903], [-5.201, 6.556, -12.881], [-4.675, 3.231, -12.731], [-6.786, 4.695, -12.367], [1.304, 5.332, -12.407], [-2.667, 6.697, -12.218], [-7.382, 7.384, -12.039], [-3.173, 1.401, -11.714], [-4.3, 6.991, -11.14], [-1.264, 4.197, -11.063], [-3.149, 8.628, -10.929], [-4.619, 9.861, -10.78], [0.216, 2.965, -10.83], [-2.917, 3.376, -10.903], [-4.641, 4.052, -10.767], [-6.2, 8.776, -10.669], [1.558, 4.375, -10.71], [-7.636, 6.009, -10.196], [-1.452, 6.09, -10.123], [1.429, 6.193, -10.075], [-4.559, 5.702, -9.816], [-0.016, 0.179, -9.047], [-6.153, 5.847, -8.986], [-2.941, 5.773, -8.978], [-0.038, 5.921, -8.907], [-3.011, 8.582, -8.91], [-2.998, 2.966, -8.943], [0.02, 2.938, -8.879], [-6.062, 8.659, -8.8], [-4.523, 2.903, -7.879], [1.513, 2.956, -7.794], [-1.502, 2.964, -7.842], [-4.504, 8.741, -7.827], [-9.114, 5.781, -7.1], [-6.093, 5.758, -7.041], [-3.009, 5.738, -7.027], [0.005, 5.75, -7.024], [-4.56, 4.546, -7.056], [1.539, 4.566, -6.948], [-4.56, 10.356, -6.984], [-1.509, 4.526, -6.894], [-4.541, 7.136, -6.876], [-1.514, 1.371, -6.872], [-7.598, 7.156, -6.856], [-1.517, 7.161, -6.853], [-3.045, 5.964, -5.039], [0.004, 5.974, -5.033], [-6.065, 5.96, -5.049], [0.005, 0.16, -5.047], [-3.038, 8.578, -4.931], [-3.038, 2.77, -4.931], [-6.076, 8.578, -4.931], [0.0, 2.77, -4.931], [-1.519, 7.369, -4.864], [-1.519, 1.561, -4.864], [-4.557, 7.369, -4.864], [-7.596, 7.369, -4.864], [-3.038, 4.38, -4.054], [0.0, 4.38, -4.054], [-6.076, 4.38, -4.054], [-6.076, 10.188, -4.054], [-1.519, 4.423, -3.02], [1.519, 4.423, -3.02], [-4.557, 4.423, -3.02], [-4.557, 10.231, -3.02], [-1.519, 7.234, -2.931], [-1.519, 1.426, -2.931], [-4.557, 7.234, -2.931], [-7.596, 7.234, -2.931], [0.0, 7.276, -1.897], [0.0, 1.469, -1.897], [-3.038, 7.276, -1.897], [-6.076, 7.276, -1.897], [-1.519, 4.288, -1.087], [1.519, 4.288, -1.087], [-4.557, 4.288, -1.087], [-4.557, 10.096, -1.087], [0.0, 3.079, -1.02], [-6.076, 8.886, -1.02], [-3.038, 3.079, -1.02], [-3.038, 8.886, -1.02], [0.0, 5.69, -0.913], [-6.076, 11.498, -0.913], [-3.038, 5.69, -0.913], [-6.076, 5.69, -0.913], [-1.519, 4.504, 0.913], [1.519, 4.504, 0.913], [-4.557, 4.504, 0.913], [-4.557, 10.312, 0.913], [-1.519, 7.116, 1.02], [-1.519, 1.308, 1.02], [-4.557, 7.116, 1.02], [-7.596, 7.116, 1.02], [0.0, 5.907, 1.087], [0.0, 0.099, 1.087], [-3.038, 5.907, 1.087], [-6.076, 5.907, 1.087], [-1.519, 2.918, 1.897], [1.519, 2.918, 1.897], [-4.557, 2.918, 1.897], [-4.557, 8.726, 1.897], [0.0, 2.961, 2.931], [-6.076, 8.769, 2.931], [-3.038, 2.961, 2.931], [-3.038, 8.769, 2.931], [0.0, 5.772, 3.02], [-6.076, 11.58, 3.02], [-3.038, 5.772, 3.02], [-6.076, 5.772, 3.02], [1.519, 5.814, 4.054], [-7.596, 5.814, 4.054], [-1.519, 5.814, 4.054], [-4.557, 5.814, 4.054], [0.0, 2.826, 4.864], [-6.076, 8.634, 4.864], [-3.038, 2.826, 4.864], [-3.038, 8.634, 4.864], [-7.596, 7.424, 4.931], [-4.557, 7.424, 4.931], [-1.519, 1.616, 4.931], [-1.519, 7.424, 4.931], [1.532, 4.226, 5.044], [-4.554, 10.029, 5.039], [-1.53, 4.234, 5.037], [-4.564, 4.235, 5.036], [0.038, 3.043, 6.846], [-3.034, 3.06, 6.862], [-3.077, 8.853, 6.879], [-6.081, 8.829, 6.905], [0.028, 5.672, 6.922], [-6.076, 11.457, 6.946], [-6.135, 5.689, 6.982], [-4.601, 4.492, 6.962], [-1.466, 4.454, 7.0], [-3.027, 5.654, 7.073], [-4.596, 10.242, 7.057], [1.528, 4.441, 7.119], [0.064, 1.452, 7.796], [-0.031, 7.261, 7.834], [-3.042, 7.299, 7.927], [-6.063, 7.268, 7.947], [-1.483, 1.488, 8.792], [-4.657, 4.39, 8.843], [-1.5, 7.375, 8.916], [-1.363, 4.316, 8.908], [-7.611, 7.284, 8.978], [-4.558, 7.233, 9.009], [-4.693, 10.116, 9.023], [1.508, 4.329, 9.075], [-3.009, 4.488, 9.584], [-6.152, 4.218, 9.876], [0.004, 4.287, 10.248], [-6.136, 10.029, 10.311], [-1.241, 1.169, 10.6], [-2.751, 5.946, 10.727], [-3.357, 3.126, 10.783], [0.005, 6.193, 10.877], [-3.109, 8.491, 10.918], [-7.748, 7.491, 10.958], [-1.443, 7.422, 11.068], [-4.416, 6.902, 11.075], [-5.736, 5.474, 11.185], [-0.48, 2.862, 12.031], [-6.132, 11.47, 12.13], [-5.835, 8.316, 12.145], [-2.6, 3.493, 12.426], [-2.655, 5.887, 12.634], [-4.748, 4.572, 12.631], [-3.405, 8.471, 12.841], [0.476, 6.652, 12.77], [-6.793, 5.969, 12.844], [1.507, 3.735, 12.931], [-0.632, 4.833, 13.754], [-1.172, 8.385, 13.791], [-5.209, 9.921, 13.784], [-4.694, 6.596, 13.808], [0.27, 1.52, 13.867], [-6.556, 7.883, 14.524], [1.835, 5.473, 14.506], [-1.741, 2.791, 14.508], [-5.948, 4.346, 14.649], [-2.372, 6.627, 14.743], [-3.52, 4.594, 15.012], [0.611, 3.418, 15.368], [-7.796, 5.84, 15.362], [-0.048, 6.836, 15.394], [-4.221, 8.232, 15.457], [-1.318, 4.889, 16.14], [-1.86, 8.518, 16.19], [-6.12, 9.702, 16.156], [-5.46, 6.185, 16.146], [-0.61, 1.396, 16.187], [1.083, 5.299, 16.941], [-2.53, 2.949, 16.89], [-3.73, 10.041, 16.985], [-3.124, 6.492, 16.991], [-7.331, 7.646, 16.94], [-4.361, 4.543, 17.644], [-5.01, 8.028, 17.801], [-0.153, 3.316, 17.68], [-8.667, 5.684, 17.79], [-0.803, 6.805, 17.771], [-2.057, 4.822, 18.513], [-2.674, 8.382, 18.565], [-6.893, 9.513, 18.524], [-6.263, 6.033, 18.552], [-1.467, 1.354, 18.5], [0.336, 5.143, 19.317], [-3.344, 2.902, 19.252], [-4.517, 9.912, 19.356], [-3.891, 6.335, 19.344], [-8.162, 7.544, 19.268]]}}, {"contact_face": "(101)", "contact_strains_percent": [0.2, -5.9], "area_angstrom2": 52.9, "formula": "Ga54Ni41O82V25", "electron_barrier_eV": 0.28, "hole_barrier_eV": 3.9, "interface_energy_J_per_m2": 1.47, "rough_electron_barriers_at_the_semiconductors_upper_and_lower_faces_from_the_field_in_its_middle_eV": [0.36, 0.21], "k_mesh": [4, 4, 1], "largest_force_eV_per_angstrom": 0.034, "relaxation_settled": true, "thickest_mixed_layer_angstrom": 0.7, "contact_atoms": 66, "contact_atoms_over_3.6_angstrom_from_the_semiconductors": 43, "structure_from_the_learned_potential": {"lattice_angstrom": [[3.038, 5.808, 0.0], [-6.077, 5.808, 0.0], [2.016, 1.968, 41.594]], "species": ["Ni", "Ni", "Ni", "Ni", "V", "V", "V", "V", "Ni", "Ni", "Ni", "Ni", "Ni", "Ni", "Ni", "Ni", "V", "V", "V", "Ni", "V", "Ga", "Ga", "O", "O", "O", "O", "O", "Ga", "O", "O", "O", "O", "Ga", "O", "Ga", "Ga", "O", "Ga", "Ga", "Ga", "O", "O", "O", "O", "O", "O", "Ga", "Ga", "Ga", "Ga", "Ga", "Ga", "O", "O", "O", "O", "O", "O", "O", "O", "O", "O", "O", "O", "Ga", "Ga", "Ga", "Ga", "Ga", "Ga", "O", "O", "O", "O", "O", "O", "Ga", "Ga", "Ga", "Ga", "Ga", "Ga", "O", "O", "O", "O", "O", "O", "O", "O", "O", "O", "O", "O", "Ga", "Ga", "Ga", "Ga", "Ga", "Ga", "O", "O", "O", "O", "O", "O", "Ga", "Ga", "Ga", "Ga", "Ga", "Ga", "O", "O", "O", "O", "O", "O", "O", "O", "O", "O", "O", "O", "Ga", "Ga", "Ga", "Ga", "Ga", "Ga", "O", "O", "O", "O", "O", "O", "Ga", "Ga", "Ga", "Ga", "Ga", "O", "Ga", "O", "O", "O", "O", "O", "O", "O", "Ga", "O", "O", "O", "Ga", "V", "Ga", "V", "V", "V", "V", "Ni", "Ni", "Ni", "Ni", "Ni", "Ni", "Ni", "Ni", "V", "V", "V", "V", "Ni", "Ni", "Ni", "Ni", "Ni", "Ni", "Ni", "Ni", "V", "V", "V", "V", "Ni", "Ni", "Ni", "Ni", "Ni", "Ni", "Ni", "Ni", "V", "V", "V", "V", "Ni", "Ni", "Ni", "Ni"], "cartesian_positions_angstrom": [[-1.851, 6.246, -17.927], [-4.995, 4.735, -17.886], [-1.862, 1.855, -17.87], [1.084, 3.24, -17.854], [-2.769, 4.064, -17.131], [-2.84, 8.367, -17.065], [0.222, 5.457, -16.977], [0.181, 1.0, -16.879], [-3.681, 6.19, -16.358], [-0.705, 7.688, -16.242], [-0.696, 3.288, -16.166], [2.241, 4.669, -16.151], [-1.575, 9.846, -15.542], [-4.625, 8.265, -15.436], [1.394, 6.92, -15.43], [-1.494, 5.482, -15.393], [-2.509, 7.672, -14.574], [-2.595, 3.277, -14.561], [0.391, 4.323, -14.133], [-3.484, 5.572, -14.081], [-3.166, 10.344, -13.86], [-4.728, 7.253, -13.067], [1.358, 7.071, -13.025], [-2.943, 8.79, -12.975], [-2.923, 2.805, -12.881], [0.065, 2.913, -12.869], [0.111, 5.63, -12.815], [-0.098, 0.158, -12.77], [-1.752, 5.827, -12.565], [-4.492, 7.393, -11.112], [-1.564, 7.253, -11.087], [-1.543, 1.657, -11.065], [-1.583, 4.404, -11.013], [-0.006, 3.11, -10.897], [-1.509, 9.986, -10.936], [-3.069, 2.981, -10.896], [-3.014, 8.762, -10.869], [1.565, 4.206, -10.876], [-4.56, 5.813, -10.067], [1.549, 5.853, -10.053], [-1.521, 5.876, -9.8], [0.02, 0.108, -9.03], [-0.027, 2.905, -8.985], [0.065, 5.885, -8.97], [-3.103, 5.861, -8.956], [-0.004, 8.677, -8.966], [-3.021, 8.636, -8.942], [1.512, 2.913, -7.918], [-1.528, 2.903, -7.888], [-1.515, 8.732, -7.868], [-3.035, 11.556, -7.053], [0.02, 5.729, -7.018], [-3.058, 5.745, -7.014], [-1.521, 4.541, -7.068], [1.533, 4.522, -7.041], [-4.566, 4.527, -7.002], [-4.572, 7.159, -6.901], [-1.51, 7.142, -6.906], [1.527, 7.148, -6.897], [-3.035, 5.957, -5.068], [-0.002, 0.148, -5.073], [0.001, 5.953, -5.07], [-3.038, 8.578, -4.931], [0.0, 2.77, -4.931], [0.0, 8.578, -4.931], [-1.519, 7.369, -4.864], [-4.557, 7.369, -4.864], [-1.519, 1.561, -4.864], [-3.038, 4.38, -4.054], [-3.038, 10.188, -4.054], [0.0, 4.38, -4.054], [-1.519, 4.423, -3.02], [-4.557, 4.423, -3.02], [1.519, 4.423, -3.02], [-1.519, 7.234, -2.931], [-4.557, 7.234, -2.931], [1.519, 7.234, -2.931], [0.0, 7.276, -1.897], [-3.038, 7.276, -1.897], [0.0, 1.469, -1.897], [-1.519, 4.288, -1.087], [-1.519, 10.096, -1.087], [1.519, 4.288, -1.087], [0.0, 3.079, -1.02], [-3.038, 3.079, -1.02], [-3.038, 8.886, -1.02], [0.0, 5.69, -0.913], [-3.038, 5.69, -0.913], [-3.038, 11.498, -0.913], [-1.519, 4.504, 0.913], [-4.557, 4.504, 0.913], [1.519, 4.504, 0.913], [-1.519, 7.116, 1.02], [-4.557, 7.116, 1.02], [1.519, 7.116, 1.02], [0.0, 5.907, 1.087], [-3.038, 5.907, 1.087], [0.0, 0.099, 1.087], [-1.519, 2.918, 1.897], [-1.519, 8.726, 1.897], [1.519, 2.918, 1.897], [0.0, 2.961, 2.931], [-3.038, 2.961, 2.931], [-3.038, 8.769, 2.931], [0.0, 5.772, 3.02], [-3.038, 5.772, 3.02], [-3.038, 11.58, 3.02], [1.519, 5.814, 4.054], [-1.519, 5.814, 4.054], [-4.557, 5.814, 4.054], [0.0, 2.826, 4.864], [0.0, 8.634, 4.864], [-3.038, 8.634, 4.864], [-4.557, 7.424, 4.931], [-1.519, 1.616, 4.931], [-1.519, 7.424, 4.931], [1.523, 4.235, 5.068], [-1.519, 4.232, 5.065], [-1.522, 10.042, 5.065], [-0.005, 3.049, 6.894], [-3.037, 3.042, 6.895], [-3.032, 8.855, 6.911], [-3.027, 5.66, 6.985], [-0.019, 5.66, 7.004], [-3.033, 11.453, 7.025], [1.505, 4.459, 7.025], [-4.542, 4.451, 7.027], [-1.526, 4.441, 7.051], [0.01, 1.469, 7.849], [-3.018, 7.262, 7.857], [-0.016, 7.268, 7.863], [1.519, 7.299, 8.895], [-4.545, 7.241, 8.906], [-1.517, 7.316, 8.952], [1.474, 4.335, 8.972], [-1.461, 10.133, 8.997], [-1.551, 4.354, 9.04], [-3.041, 10.089, 9.882], [-0.019, 4.404, 10.058], [-3.038, 4.398, 10.09], [1.539, 7.253, 10.785], [-4.544, 7.42, 10.806], [0.0, 2.742, 10.894], [-1.521, 7.299, 10.895], [-0.005, 6.035, 10.949], [-3.03, 8.59, 10.948], [3.011, 5.832, 10.955], [-3.077, 5.985, 11.086], [0.044, 8.636, 11.175], [-1.378, 1.523, 12.786], [-4.702, 6.965, 12.82], [-2.871, 11.18, 12.791], [-1.759, 7.304, 12.954], [-4.331, 4.293, 13.041], [-1.736, 4.608, 13.066], [-2.66, 3.008, 13.142], [-3.14, 5.895, 13.226], [1.495, 4.041, 13.937], [-0.962, 5.93, 14.134], [1.362, 6.569, 14.359], [-2.047, 8.782, 14.399], [-5.057, 7.484, 14.598], [0.055, 8.153, 15.454], [-2.95, 11.122, 15.471], [-2.992, 6.68, 15.536], [-0.047, 3.815, 15.587], [-3.899, 4.495, 16.251], [-3.828, 8.896, 16.241], [-0.805, 1.66, 16.369], [-0.811, 6.007, 16.407], [-1.807, 3.852, 17.063], [1.296, 5.268, 17.06], [-1.744, 8.192, 17.084], [-4.78, 6.722, 17.152], [-2.666, 10.341, 17.933], [0.388, 3.099, 17.953], [-2.664, 5.979, 17.96], [0.378, 7.458, 17.96], [-3.54, 8.17, 18.764], [-3.559, 3.811, 18.778], [-0.502, 5.258, 18.8], [-0.52, 0.899, 18.784], [-1.429, 3.098, 19.588], [1.614, 4.541, 19.586], [-4.471, 5.985, 19.6], [-1.438, 7.43, 19.609], [-2.347, 5.255, 20.428], [0.697, 6.729, 20.415], [0.697, 2.362, 20.406], [-2.357, 9.602, 20.427], [-3.266, 7.426, 21.249], [-0.211, 8.904, 21.245], [-0.179, 4.556, 21.25], [2.841, 5.987, 21.244], [-1.104, 2.389, 22.041], [1.917, 3.792, 22.083], [-4.175, 5.243, 22.083], [-1.124, 6.726, 22.076], [-2.011, 4.559, 22.874], [1.034, 6.023, 22.87], [-5.112, 7.423, 22.915], [-2.07, 8.87, 22.891]]}, "structure_relaxed_in_r2scan": {"lattice_angstrom": [[3.038, 5.808, 0.0], [-6.077, 5.808, 0.0], [2.068, 2.002, 41.627]], "species": ["Ni", "Ni", "Ni", "Ni", "V", "V", "V", "V", "Ni", "Ni", "Ni", "Ni", "Ni", "Ni", "Ni", "Ni", "V", "V", "V", "Ni", "V", "Ga", "Ga", "O", "O", "O", "O", "O", "Ga", "O", "O", "O", "O", "Ga", "O", "Ga", "Ga", "O", "Ga", "Ga", "Ga", "O", "O", "O", "O", "O", "O", "Ga", "Ga", "Ga", "Ga", "Ga", "Ga", "O", "O", "O", "O", "O", "O", "O", "O", "O", "O", "O", "O", "Ga", "Ga", "Ga", "Ga", "Ga", "Ga", "O", "O", "O", "O", "O", "O", "Ga", "Ga", "Ga", "Ga", "Ga", "Ga", "O", "O", "O", "O", "O", "O", "O", "O", "O", "O", "O", "O", "Ga", "Ga", "Ga", "Ga", "Ga", "Ga", "O", "O", "O", "O", "O", "O", "Ga", "Ga", "Ga", "Ga", "Ga", "Ga", "O", "O", "O", "O", "O", "O", "O", "O", "O", "O", "O", "O", "Ga", "Ga", "Ga", "Ga", "Ga", "Ga", "O", "O", "O", "O", "O", "O", "Ga", "Ga", "Ga", "Ga", "Ga", "O", "Ga", "O", "O", "O", "O", "O", "O", "O", "Ga", "O", "O", "O", "Ga", "V", "Ga", "V", "V", "V", "V", "Ni", "Ni", "Ni", "Ni", "Ni", "Ni", "Ni", "Ni", "V", "V", "V", "V", "Ni", "Ni", "Ni", "Ni", "Ni", "Ni", "Ni", "Ni", "V", "V", "V", "V", "Ni", "Ni", "Ni", "Ni", "Ni", "Ni", "Ni", "Ni", "V", "V", "V", "V", "Ni", "Ni", "Ni", "Ni"], "cartesian_positions_angstrom": [[-1.856, 6.254, -17.923], [-4.997, 4.748, -17.882], [-1.894, 1.827, -17.839], [1.018, 3.201, -17.82], [-2.799, 4.083, -17.126], [-2.847, 8.41, -17.107], [0.163, 5.403, -16.931], [0.16, 0.971, -16.837], [-3.682, 6.223, -16.33], [-0.751, 7.687, -16.184], [-0.775, 3.241, -16.087], [2.216, 4.676, -16.152], [-1.604, 9.871, -15.508], [-4.634, 8.303, -15.449], [1.334, 6.878, -15.397], [-1.496, 5.48, -15.325], [-2.571, 7.705, -14.548], [-2.676, 3.281, -14.517], [0.401, 4.314, -14.12], [-3.486, 5.577, -14.032], [-3.251, 10.343, -13.839], [-4.747, 7.264, -13.051], [1.359, 7.053, -13.016], [-2.982, 8.812, -12.913], [-2.949, 2.787, -12.831], [0.061, 2.911, -12.827], [0.135, 5.62, -12.71], [-0.099, 0.155, -12.727], [-1.719, 5.81, -12.605], [-4.506, 7.402, -11.054], [-1.557, 7.29, -11.028], [-1.53, 1.667, -10.995], [-1.581, 4.385, -10.964], [-0.006, 3.098, -10.881], [-1.507, 9.982, -10.868], [-3.071, 2.968, -10.888], [-3.008, 8.757, -10.873], [1.565, 4.186, -10.781], [-4.56, 5.818, -10.047], [1.545, 5.854, -10.036], [-1.524, 5.876, -9.811], [0.018, 0.1, -8.989], [-0.024, 2.911, -8.935], [0.053, 5.884, -8.939], [-3.096, 5.86, -8.924], [0.0, 8.686, -8.92], [-3.016, 8.641, -8.902], [1.518, 2.922, -7.909], [-1.526, 2.911, -7.871], [-1.512, 8.738, -7.859], [-3.033, 11.554, -7.05], [0.018, 5.728, -7.014], [-3.055, 5.743, -7.009], [-1.521, 4.535, -7.001], [1.534, 4.521, -6.992], [-4.565, 4.525, -6.954], [-4.571, 7.159, -6.87], [-1.51, 7.144, -6.869], [1.525, 7.148, -6.864], [-3.035, 5.966, -5.036], [-0.0, 0.157, -5.039], [0.002, 5.962, -5.037], [-3.038, 8.578, -4.931], [0.0, 2.77, -4.931], [0.0, 8.578, -4.931], [-1.519, 7.369, -4.864], [-4.557, 7.369, -4.864], [-1.519, 1.561, -4.864], [-3.038, 4.38, -4.054], [-3.038, 10.188, -4.054], [0.0, 4.38, -4.054], [-1.519, 4.423, -3.02], [-4.557, 4.423, -3.02], [1.519, 4.423, -3.02], [-1.519, 7.234, -2.931], [-4.557, 7.234, -2.931], [1.519, 7.234, -2.931], [0.0, 7.276, -1.897], [-3.038, 7.276, -1.897], [0.0, 1.469, -1.897], [-1.519, 4.288, -1.087], [-1.519, 10.096, -1.087], [1.519, 4.288, -1.087], [0.0, 3.079, -1.02], [-3.038, 3.079, -1.02], [-3.038, 8.886, -1.02], [0.0, 5.69, -0.913], [-3.038, 5.69, -0.913], [-3.038, 11.498, -0.913], [-1.519, 4.504, 0.913], [-4.557, 4.504, 0.913], [1.519, 4.504, 0.913], [-1.519, 7.116, 1.02], [-4.557, 7.116, 1.02], [1.519, 7.116, 1.02], [0.0, 5.907, 1.087], [-3.038, 5.907, 1.087], [0.0, 0.099, 1.087], [-1.519, 2.918, 1.897], [-1.519, 8.726, 1.897], [1.519, 2.918, 1.897], [0.0, 2.961, 2.931], [-3.038, 2.961, 2.931], [-3.038, 8.769, 2.931], [0.0, 5.772, 3.02], [-3.038, 5.772, 3.02], [-3.038, 11.58, 3.02], [1.519, 5.814, 4.054], [-1.519, 5.814, 4.054], [-4.557, 5.814, 4.054], [0.0, 2.826, 4.864], [0.0, 8.634, 4.864], [-3.038, 8.634, 4.864], [-4.557, 7.424, 4.931], [-1.519, 1.616, 4.931], [-1.519, 7.424, 4.931], [1.519, 4.227, 5.035], [-1.521, 4.224, 5.034], [-1.521, 10.034, 5.034], [-0.007, 3.046, 6.864], [-3.04, 3.038, 6.866], [-3.036, 8.85, 6.873], [-3.032, 5.661, 6.943], [-0.02, 5.656, 6.956], [-3.036, 11.461, 6.965], [1.508, 4.459, 7.019], [-4.548, 4.452, 7.026], [-1.53, 4.441, 7.048], [0.005, 1.46, 7.843], [-3.027, 7.256, 7.851], [-0.015, 7.255, 7.857], [1.518, 7.284, 8.867], [-4.553, 7.231, 8.875], [-1.521, 7.305, 8.909], [1.486, 4.336, 8.936], [-1.481, 10.138, 8.964], [-1.558, 4.348, 8.997], [-3.047, 10.089, 9.896], [-0.019, 4.382, 10.022], [-3.049, 4.38, 10.064], [1.531, 7.246, 10.795], [-4.551, 7.39, 10.812], [0.0, 2.721, 10.827], [-1.519, 7.28, 10.885], [-0.004, 6.024, 10.852], [-3.034, 8.555, 10.882], [3.015, 5.832, 10.946], [-3.084, 5.974, 11.02], [0.031, 8.618, 11.104], [-1.412, 1.548, 12.761], [-4.693, 6.98, 12.8], [-2.868, 11.198, 12.827], [-1.714, 7.255, 12.888], [-4.334, 4.288, 12.988], [-1.753, 4.591, 13.043], [-2.709, 2.989, 13.134], [-3.107, 5.895, 13.188], [1.474, 4.102, 13.848], [-1.0, 5.873, 14.191], [1.299, 6.604, 14.352], [-2.014, 8.79, 14.41], [-5.025, 7.573, 14.572], [0.015, 8.174, 15.46], [-2.915, 11.176, 15.428], [-2.999, 6.713, 15.509], [0.039, 3.903, 15.599], [-3.938, 4.485, 16.269], [-3.776, 8.944, 16.211], [-0.754, 1.746, 16.317], [-0.774, 6.068, 16.428], [-1.805, 3.917, 16.996], [1.347, 5.357, 17.033], [-1.744, 8.196, 17.174], [-4.769, 6.74, 17.158], [-2.673, 10.366, 17.96], [0.406, 3.157, 17.951], [-2.676, 5.991, 17.955], [0.438, 7.526, 17.959], [-3.556, 8.181, 18.786], [-3.538, 3.854, 18.793], [-0.459, 5.331, 18.802], [-0.477, 0.943, 18.782], [-1.397, 3.167, 19.567], [1.64, 4.573, 19.603], [-4.455, 5.991, 19.664], [-1.408, 7.461, 19.648], [-2.309, 5.298, 20.439], [0.763, 6.796, 20.418], [0.686, 2.38, 20.444], [-2.359, 9.597, 20.463], [-3.268, 7.453, 21.288], [-0.148, 8.966, 21.258], [-0.138, 4.599, 21.251], [2.84, 5.983, 21.287], [-1.073, 2.411, 22.097], [1.93, 3.795, 22.155], [-4.151, 5.264, 22.108], [-1.093, 6.796, 22.051], [-1.954, 4.609, 22.909], [1.031, 6.04, 22.904], [-5.109, 7.41, 22.976], [-2.032, 8.892, 22.934]]}}, {"contact_face": "(101)", "contact_strains_percent": [0.2, -5.9], "area_angstrom2": 52.9, "formula": "Ga53Ni41O81V24", "electron_barrier_eV": 0.44, "hole_barrier_eV": 3.75, "interface_energy_J_per_m2": 1.33, "rough_electron_barriers_at_the_semiconductors_upper_and_lower_faces_from_the_field_in_its_middle_eV": [0.38, 0.5], "k_mesh": [4, 4, 1], "largest_force_eV_per_angstrom": 0.072, "relaxation_settled": true, "thickest_mixed_layer_angstrom": 1.6, "contact_atoms": 65, "contact_atoms_over_3.6_angstrom_from_the_semiconductors": 36, "structure_from_the_learned_potential": {"lattice_angstrom": [[3.038, 5.808, 0.0], [-6.077, 5.808, 0.0], [-0.393, -0.508, 41.346]], "species": ["Ni", "Ni", "Ni", "Ni", "V", "V", "V", "V", "Ni", "Ni", "Ni", "Ni", "Ni", "Ni", "Ni", "Ni", "Ga", "V", "V", "V", "O", "Ga", "V", "O", "Ga", "O", "O", "O", "O", "O", "O", "O", "O", "Ga", "O", "O", "Ga", "Ga", "Ga", "Ga", "Ga", "O", "O", "O", "O", "O", "O", "Ga", "Ga", "Ga", "Ga", "Ga", "Ga", "O", "O", "O", "O", "O", "O", "O", "O", "O", "O", "O", "O", "Ga", "Ga", "Ga", "Ga", "Ga", "Ga", "O", "O", "O", "O", "O", "O", "Ga", "Ga", "Ga", "Ga", "Ga", "Ga", "O", "O", "O", "O", "O", "O", "O", "O", "O", "O", "O", "O", "Ga", "Ga", "Ga", "Ga", "Ga", "Ga", "O", "O", "O", "O", "O", "O", "Ga", "Ga", "Ga", "Ga", "Ga", "Ga", "O", "O", "O", "O", "O", "O", "O", "O", "O", "O", "O", "O", "Ga", "Ga", "Ga", "Ga", "Ga", "Ga", "O", "O", "O", "O", "O", "O", "Ga", "Ga", "Ga", "Ga", "Ga", "O", "Ga", "O", "O", "O", "O", "O", "O", "O", "O", "V", "V", "Ga", "Ga", "V", "V", "Ni", "Ni", "Ni", "Ni", "Ni", "Ni", "Ni", "Ni", "Ni", "V", "V", "V", "V", "Ni", "Ni", "Ni", "Ni", "Ni", "Ni", "Ni", "Ni", "V", "V", "V", "V", "Ni", "Ni", "Ni", "Ni", "Ni", "Ni", "Ni", "Ni", "V", "V", "V", "V", "Ni", "Ni", "Ni", "Ni"], "cartesian_positions_angstrom": [[1.945, 5.234, -18.078], [-1.054, 8.125, -18.002], [-4.131, 6.664, -17.981], [-0.97, 3.814, -17.955], [-3.208, 4.486, -17.244], [-0.157, 1.639, -17.184], [-0.058, 6.016, -17.137], [-3.2, 8.855, -17.14], [-2.314, 6.691, -16.41], [-5.464, 5.222, -16.363], [-2.253, 2.38, -16.304], [0.978, 3.98, -16.157], [-1.37, 4.546, -15.621], [-1.449, 8.942, -15.583], [-4.478, 7.408, -15.487], [1.788, 6.332, -15.117], [-0.671, 6.736, -14.756], [-3.538, 5.255, -14.797], [-0.302, 2.722, -14.624], [-3.38, 9.742, -14.29], [2.342, 5.428, -13.468], [-4.241, 7.224, -13.096], [-1.591, 4.442, -13.074], [-3.198, 5.592, -13.062], [1.118, 6.981, -12.849], [-0.478, 5.95, -12.941], [-0.126, 3.09, -12.884], [-3.055, 8.686, -12.886], [-2.727, 2.946, -12.765], [-4.616, 7.345, -11.212], [-1.426, 1.447, -11.068], [-1.508, 4.279, -10.957], [-1.547, 10.112, -10.947], [-2.982, 8.851, -10.857], [1.519, 4.167, -10.887], [-1.548, 7.524, -10.914], [-3.158, 3.039, -10.847], [0.016, 2.964, -10.833], [-4.553, 5.868, -10.021], [-1.511, 5.93, -10.02], [1.539, 5.74, -9.939], [-3.041, 5.891, -9.007], [-0.001, 5.87, -8.986], [0.03, 0.094, -8.972], [-0.009, 2.85, -8.932], [-3.02, 2.905, -8.936], [-3.063, 8.698, -8.916], [-1.522, 8.729, -7.887], [1.511, 2.918, -7.854], [-1.522, 2.923, -7.859], [-3.037, 5.745, -7.045], [-0.005, 5.754, -7.032], [-3.029, 11.548, -7.026], [1.514, 4.543, -7.021], [-4.55, 4.529, -7.01], [-1.517, 4.538, -7.006], [-1.516, 7.153, -6.899], [-4.559, 7.149, -6.882], [1.519, 7.153, -6.886], [-3.036, 5.958, -5.066], [-0.001, 0.148, -5.062], [-0.0, 5.959, -5.061], [-3.038, 8.578, -4.931], [0.0, 2.77, -4.931], [0.0, 8.578, -4.931], [-1.519, 7.369, -4.864], [-4.557, 7.369, -4.864], [-1.519, 1.561, -4.864], [-3.038, 4.38, -4.054], [-3.038, 10.188, -4.054], [0.0, 4.38, -4.054], [-1.519, 4.423, -3.02], [-4.557, 4.423, -3.02], [1.519, 4.423, -3.02], [-1.519, 7.234, -2.931], [-4.557, 7.234, -2.931], [1.519, 7.234, -2.931], [0.0, 7.276, -1.897], [-3.038, 7.276, -1.897], [0.0, 1.469, -1.897], [-1.519, 4.288, -1.087], [-1.519, 10.096, -1.087], [1.519, 4.288, -1.087], [0.0, 3.079, -1.02], [-3.038, 3.079, -1.02], [-3.038, 8.886, -1.02], [0.0, 5.69, -0.913], [-3.038, 5.69, -0.913], [-3.038, 11.498, -0.913], [-1.519, 4.504, 0.913], [-4.557, 4.504, 0.913], [1.519, 4.504, 0.913], [-1.519, 7.116, 1.02], [-4.557, 7.116, 1.02], [1.519, 7.116, 1.02], [0.0, 5.907, 1.087], [-3.038, 5.907, 1.087], [0.0, 0.099, 1.087], [-1.519, 2.918, 1.897], [-1.519, 8.726, 1.897], [1.519, 2.918, 1.897], [0.0, 2.961, 2.931], [-3.038, 2.961, 2.931], [-3.038, 8.769, 2.931], [0.0, 5.772, 3.02], [-3.038, 5.772, 3.02], [-3.038, 11.58, 3.02], [1.519, 5.814, 4.054], [-1.519, 5.814, 4.054], [-4.557, 5.814, 4.054], [0.0, 2.826, 4.864], [0.0, 8.634, 4.864], [-3.038, 8.634, 4.864], [-4.557, 7.424, 4.931], [-1.519, 1.616, 4.931], [-1.519, 7.424, 4.931], [1.516, 4.238, 5.077], [-1.513, 4.231, 5.066], [-1.523, 10.044, 5.068], [-3.027, 8.86, 6.885], [-3.043, 3.04, 6.89], [-0.01, 3.041, 6.909], [-3.034, 5.642, 6.968], [-0.008, 5.636, 7.035], [-3.04, 11.449, 7.049], [-4.552, 4.444, 7.044], [1.516, 4.438, 7.052], [-1.526, 4.428, 7.049], [-3.026, 7.258, 7.789], [-0.002, 7.266, 7.846], [-0.026, 1.461, 7.874], [-4.524, 7.286, 8.853], [-1.538, 7.294, 8.896], [1.485, 7.329, 8.924], [1.528, 4.285, 9.018], [-1.472, 10.091, 9.025], [-1.558, 4.361, 9.034], [-0.008, 4.375, 10.022], [-3.01, 10.163, 10.012], [-3.034, 4.307, 10.107], [-4.637, 7.308, 10.717], [-1.51, 7.201, 10.772], [0.019, 0.176, 10.83], [1.546, 7.228, 10.865], [-0.022, 2.775, 10.927], [-0.025, 5.984, 10.97], [-2.98, 8.564, 11.068], [-3.04, 5.912, 11.114], [-0.043, 8.559, 11.193], [-4.42, 7.378, 12.659], [-1.247, 1.356, 12.849], [-1.867, 10.113, 12.918], [-3.1, 8.684, 13.221], [-3.734, 5.681, 13.216], [-0.214, 8.803, 13.452], [-1.339, 4.951, 13.774], [0.262, 1.852, 13.869], [0.853, 6.48, 14.268], [-2.971, 10.822, 14.4], [0.946, 4.027, 14.466], [-1.646, 7.2, 14.508], [-1.364, 3.12, 15.228], [-4.305, 6.39, 15.305], [-3.343, 8.564, 15.696], [-3.634, 3.986, 15.822], [-0.456, 5.354, 16.015], [-0.513, 0.991, 16.013], [-2.556, 6.11, 16.677], [0.319, 7.564, 16.646], [0.52, 3.165, 16.662], [-2.624, 10.56, 16.753], [-1.724, 8.339, 17.55], [-1.734, 3.938, 17.549], [1.312, 5.427, 17.634], [-4.686, 6.926, 17.65], [-0.834, 1.797, 18.371], [-0.849, 6.16, 18.396], [-3.844, 4.724, 18.377], [-3.841, 9.094, 18.388], [-2.93, 6.918, 19.257], [-2.93, 11.273, 19.242], [0.075, 3.968, 19.184], [0.093, 8.339, 19.198], [-2.033, 4.718, 20.041], [-2.0, 9.098, 20.047], [-5.073, 7.631, 20.044], [0.998, 6.172, 20.044], [-1.141, 2.537, 20.861], [-1.117, 6.909, 20.874], [-4.158, 5.45, 20.904], [1.898, 3.981, 20.834], [-3.251, 7.615, 21.696], [-0.227, 0.36, 21.683], [-0.221, 4.719, 21.667], [-3.238, 3.288, 21.733], [-2.308, 5.457, 22.532], [-2.376, 9.786, 22.498], [0.712, 2.531, 22.497], [0.71, 6.935, 22.533]]}, "structure_relaxed_in_r2scan": {"lattice_angstrom": [[3.038, 5.808, 0.0], [-6.077, 5.808, 0.0], [-0.37, -0.463, 41.42]], "species": ["Ni", "Ni", "Ni", "Ni", "V", "V", "V", "V", "Ni", "Ni", "Ni", "Ni", "Ni", "Ni", "Ni", "Ni", "Ga", "V", "V", "V", "O", "Ga", "V", "O", "Ga", "O", "O", "O", "O", "O", "O", "O", "O", "Ga", "O", "O", "Ga", "Ga", "Ga", "Ga", "Ga", "O", "O", "O", "O", "O", "O", "Ga", "Ga", "Ga", "Ga", "Ga", "Ga", "O", "O", "O", "O", "O", "O", "O", "O", "O", "O", "O", "O", "Ga", "Ga", "Ga", "Ga", "Ga", "Ga", "O", "O", "O", "O", "O", "O", "Ga", "Ga", "Ga", "Ga", "Ga", "Ga", "O", "O", "O", "O", "O", "O", "O", "O", "O", "O", "O", "O", "Ga", "Ga", "Ga", "Ga", "Ga", "Ga", "O", "O", "O", "O", "O", "O", "Ga", "Ga", "Ga", "Ga", "Ga", "Ga", "O", "O", "O", "O", "O", "O", "O", "O", "O", "O", "O", "O", "Ga", "Ga", "Ga", "Ga", "Ga", "Ga", "O", "O", "O", "O", "O", "O", "Ga", "Ga", "Ga", "Ga", "Ga", "O", "Ga", "O", "O", "O", "O", "O", "O", "O", "O", "V", "V", "Ga", "Ga", "V", "V", "Ni", "Ni", "Ni", "Ni", "Ni", "Ni", "Ni", "Ni", "Ni", "V", "V", "V", "V", "Ni", "Ni", "Ni", "Ni", "Ni", "Ni", "Ni", "Ni", "V", "V", "V", "V", "Ni", "Ni", "Ni", "Ni", "Ni", "Ni", "Ni", "Ni", "V", "V", "V", "V", "Ni", "Ni", "Ni", "Ni"], "cartesian_positions_angstrom": [[1.933, 5.248, -18.05], [-1.068, 8.151, -17.966], [-4.126, 6.68, -17.966], [-0.97, 3.81, -17.94], [-3.195, 4.502, -17.251], [-0.161, 1.652, -17.191], [-0.05, 6.032, -17.116], [-3.207, 8.882, -17.14], [-2.304, 6.733, -16.377], [-5.442, 5.245, -16.378], [-2.274, 2.366, -16.246], [0.972, 3.984, -16.134], [-1.366, 4.535, -15.625], [-1.481, 8.962, -15.538], [-4.49, 7.431, -15.463], [1.812, 6.298, -15.11], [-0.715, 6.722, -14.708], [-3.535, 5.306, -14.83], [-0.321, 2.726, -14.592], [-3.389, 9.669, -14.292], [2.416, 5.376, -13.495], [-4.255, 7.197, -13.088], [-1.638, 4.43, -13.11], [-3.212, 5.568, -13.05], [1.148, 6.938, -12.85], [-0.483, 5.962, -12.933], [-0.135, 3.143, -12.838], [-3.071, 8.653, -12.827], [-2.699, 2.945, -12.744], [-4.626, 7.346, -11.172], [-1.435, 1.441, -11.045], [-1.517, 4.269, -10.895], [-1.539, 10.098, -10.89], [-2.98, 8.843, -10.871], [1.528, 4.17, -10.83], [-1.533, 7.527, -10.854], [-3.142, 3.032, -10.841], [0.018, 2.981, -10.856], [-4.558, 5.871, -10.007], [-1.512, 5.917, -10.006], [1.541, 5.752, -9.92], [-3.044, 5.895, -8.978], [0.0, 5.869, -8.955], [0.03, 0.089, -8.937], [-0.008, 2.853, -8.92], [-3.018, 2.908, -8.904], [-3.062, 8.702, -8.893], [-1.524, 8.728, -7.888], [1.508, 2.921, -7.859], [-1.515, 2.925, -7.857], [-3.039, 5.741, -7.043], [-0.005, 5.752, -7.026], [-3.029, 11.542, -7.018], [1.511, 4.537, -6.985], [-4.55, 4.523, -6.978], [-1.516, 4.534, -6.975], [-1.519, 7.151, -6.874], [-4.56, 7.149, -6.861], [1.52, 7.151, -6.863], [-3.036, 5.966, -5.04], [-0.001, 0.156, -5.035], [-0.0, 5.967, -5.035], [-3.038, 8.578, -4.931], [0.0, 2.77, -4.931], [0.0, 8.578, -4.931], [-1.519, 7.369, -4.864], [-4.557, 7.369, -4.864], [-1.519, 1.561, -4.864], [-3.038, 4.38, -4.054], [-3.038, 10.188, -4.054], [0.0, 4.38, -4.054], [-1.519, 4.423, -3.02], [-4.557, 4.423, -3.02], [1.519, 4.423, -3.02], [-1.519, 7.234, -2.931], [-4.557, 7.234, -2.931], [1.519, 7.234, -2.931], [0.0, 7.276, -1.897], [-3.038, 7.276, -1.897], [0.0, 1.469, -1.897], [-1.519, 4.288, -1.087], [-1.519, 10.096, -1.087], [1.519, 4.288, -1.087], [0.0, 3.079, -1.02], [-3.038, 3.079, -1.02], [-3.038, 8.886, -1.02], [0.0, 5.69, -0.913], [-3.038, 5.69, -0.913], [-3.038, 11.498, -0.913], [-1.519, 4.504, 0.913], [-4.557, 4.504, 0.913], [1.519, 4.504, 0.913], [-1.519, 7.116, 1.02], [-4.557, 7.116, 1.02], [1.519, 7.116, 1.02], [0.0, 5.907, 1.087], [-3.038, 5.907, 1.087], [0.0, 0.099, 1.087], [-1.519, 2.918, 1.897], [-1.519, 8.726, 1.897], [1.519, 2.918, 1.897], [0.0, 2.961, 2.931], [-3.038, 2.961, 2.931], [-3.038, 8.769, 2.931], [0.0, 5.772, 3.02], [-3.038, 5.772, 3.02], [-3.038, 11.58, 3.02], [1.519, 5.814, 4.054], [-1.519, 5.814, 4.054], [-4.557, 5.814, 4.054], [0.0, 2.826, 4.864], [0.0, 8.634, 4.864], [-3.038, 8.634, 4.864], [-4.557, 7.424, 4.931], [-1.519, 1.616, 4.931], [-1.519, 7.424, 4.931], [1.515, 4.227, 5.043], [-1.515, 4.221, 5.034], [-1.522, 10.033, 5.033], [-3.035, 8.85, 6.854], [-3.046, 3.032, 6.864], [-0.008, 3.032, 6.875], [-3.04, 5.632, 6.918], [-0.006, 5.635, 6.976], [-3.042, 11.448, 6.985], [-4.558, 4.436, 7.04], [1.515, 4.436, 7.048], [-1.524, 4.425, 7.043], [-3.038, 7.24, 7.766], [-0.006, 7.25, 7.837], [-0.031, 1.444, 7.858], [-4.532, 7.272, 8.821], [-1.553, 7.271, 8.845], [1.489, 7.29, 8.884], [1.529, 4.278, 8.986], [-1.492, 10.102, 8.985], [-1.547, 4.35, 8.985], [-0.008, 4.351, 10.011], [-3.018, 10.14, 10.015], [-3.034, 4.284, 10.065], [-4.636, 7.273, 10.697], [-1.496, 7.201, 10.738], [0.003, 0.165, 10.8], [1.514, 7.233, 10.867], [-0.02, 2.746, 10.891], [-0.036, 5.956, 10.928], [-2.994, 8.543, 11.054], [-3.042, 5.898, 11.052], [-0.041, 8.5, 11.012], [-4.442, 7.335, 12.64], [-1.286, 1.346, 12.85], [-1.888, 10.059, 12.964], [-3.151, 8.639, 13.251], [-3.773, 5.641, 13.213], [-0.354, 8.783, 13.95], [-1.336, 4.911, 13.754], [0.204, 1.87, 13.834], [0.923, 6.429, 14.318], [-2.997, 10.833, 14.463], [0.941, 4.009, 14.468], [-1.831, 7.093, 14.508], [-1.36, 3.138, 15.263], [-4.255, 6.447, 15.266], [-3.324, 8.634, 15.76], [-3.564, 4.136, 16.003], [-0.483, 5.389, 16.009], [-0.452, 1.049, 16.053], [-2.529, 6.224, 16.742], [0.336, 7.599, 16.672], [0.543, 3.228, 16.675], [-2.608, 10.627, 16.809], [-1.687, 8.42, 17.625], [-1.678, 4.006, 17.62], [1.312, 5.481, 17.644], [-4.641, 7.012, 17.679], [-0.815, 1.839, 18.406], [-0.822, 6.224, 18.456], [-3.818, 4.794, 18.466], [-3.822, 9.154, 18.439], [-2.892, 6.977, 19.307], [-2.911, 11.337, 19.312], [0.113, 4.025, 19.225], [0.118, 8.403, 19.272], [-1.979, 4.78, 20.107], [-1.994, 9.158, 20.133], [-5.028, 7.686, 20.087], [1.016, 6.223, 20.102], [-1.094, 2.592, 20.913], [-1.111, 6.962, 20.942], [-4.116, 5.513, 20.97], [1.9, 4.037, 20.907], [-3.228, 7.682, 21.772], [-0.198, 0.418, 21.747], [-0.198, 4.787, 21.746], [-3.208, 3.356, 21.796], [-2.267, 5.531, 22.627], [-2.358, 9.851, 22.572], [0.742, 2.592, 22.576], [0.72, 7.005, 22.608]]}}, {"contact_face": "(011)", "contact_strains_percent": [4.1, -6.9], "area_angstrom2": 70.6, "formula": "Ga71Ni56O109V34", "electron_barrier_eV": 0.21, "hole_barrier_eV": 3.98, "interface_energy_J_per_m2": 0.85, "rough_electron_barriers_at_the_semiconductors_upper_and_lower_faces_from_the_field_in_its_middle_eV": [0.3, 0.11], "k_mesh": [6, 2, 1], "largest_force_eV_per_angstrom": 0.067, "relaxation_settled": true, "thickest_mixed_layer_angstrom": 1.7, "contact_atoms": 90, "contact_atoms_over_3.6_angstrom_from_the_semiconductors": 52, "structure_from_the_learned_potential": {"lattice_angstrom": [[0.0, 5.808, 0.0], [-12.153, 0.0, 0.0], [0.323, 2.023, 41.667]], "species": ["V", "V", "V", "V", "V", "V", "V", "Ni", "Ni", "Ni", "Ni", "Ni", "Ni", "Ni", "Ni", "Ni", "Ni", "Ni", "Ni", "Ni", "Ni", "Ga", "V", "V", "V", "V", "V", "O", "Ga", "V", "Ga", "Ga", "O", "O", "O", "O", "O", "O", "O", "O", "O", "O", "O", "O", "Ga", "Ga", "Ga", "O", "Ga", "Ga", "Ga", "Ga", "Ga", "O", "O", "O", "O", "O", "O", "O", "O", "Ga", "Ga", "Ga", "Ga", "Ga", "Ga", "Ga", "Ga", "O", "O", "O", "O", "O", "O", "O", "O", "O", "O", "O", "O", "O", "O", "O", "O", "Ga", "Ga", "Ga", "Ga", "Ga", "Ga", "Ga", "Ga", "O", "O", "O", "O", "O", "O", "O", "O", "Ga", "Ga", "Ga", "Ga", "Ga", "Ga", "Ga", "Ga", "O", "O", "O", "O", "O", "O", "O", "O", "O", "O", "O", "O", "O", "O", "O", "O", "Ga", "Ga", "Ga", "Ga", "Ga", "Ga", "Ga", "Ga", "O", "O", "O", "O", "O", "O", "O", "O", "Ga", "Ga", "Ga", "Ga", "Ga", "Ga", "Ga", "Ga", "O", "O", "O", "O", "O", "O", "O", "O", "O", "O", "O", "O", "O", "O", "O", "O", "Ga", "Ga", "Ga", "Ga", "Ga", "Ga", "Ga", "Ga", "O", "O", "O", "O", "O", "O", "O", "O", "Ga", "Ga", "Ga", "Ga", "Ga", "O", "Ga", "O", "Ga", "Ga", "O", "O", "O", "O", "O", "O", "O", "O", "O", "O", "O", "V", "Ga", "V", "Ga", "O", "O", "V", "V", "V", "V", "V", "Ga", "Ni", "Ni", "Ni", "Ni", "Ni", "Ni", "Ni", "Ni", "Ni", "Ni", "Ni", "Ni", "Ni", "Ni", "V", "V", "V", "V", "V", "V", "V", "Ni", "Ni", "Ni", "Ni", "Ni", "Ni", "Ni", "Ni", "Ni", "Ni", "Ni", "Ni", "Ni", "Ni", "V", "V", "V", "V", "V", "V", "V", "Ni", "Ni", "Ni", "Ni", "Ni", "Ni", "Ni", "Ni", "Ni", "Ni", "Ni", "Ni", "Ni", "Ni"], "cartesian_positions_angstrom": [[-5.564, 0.528, -17.652], [-2.082, 3.838, -17.566], [-3.781, 2.156, -17.611], [-0.307, 5.506, -17.487], [-10.693, 1.362, -17.436], [-7.235, 4.68, -17.514], [-8.93, 3.008, -17.438], [-5.87, 2.855, -16.632], [-0.737, 2.055, -16.428], [-4.238, 4.542, -16.535], [-11.033, 3.792, -16.352], [-2.474, 0.405, -16.46], [-9.212, 5.376, -16.227], [-7.5, 1.218, -16.199], [-4.665, 1.047, -15.454], [-1.139, 4.424, -15.382], [-7.829, 3.417, -15.31], [-11.454, 0.26, -15.249], [-9.654, 1.908, -15.235], [-6.264, 5.15, -15.249], [-2.854, 2.686, -15.327], [-11.847, 2.641, -14.423], [-5.264, 3.115, -14.431], [-3.273, 4.978, -14.445], [-9.748, 4.292, -14.174], [-1.573, 0.835, -14.232], [-7.758, 1.621, -13.46], [-3.603, 3.36, -13.578], [-0.157, 4.738, -13.243], [-7.554, 4.469, -13.116], [-10.657, 0.908, -13.016], [-4.718, 0.954, -13.056], [-8.986, -0.02, -12.947], [-6.488, 0.222, -12.907], [-2.854, 0.299, -12.964], [-6.306, 2.937, -12.844], [-8.947, 3.094, -12.759], [-4.545, 1.532, -11.191], [-10.711, 1.51, -11.157], [-1.509, 1.746, -11.06], [-1.475, 4.276, -11.04], [-7.547, 4.314, -10.982], [-4.517, 4.166, -10.972], [-7.642, 1.702, -10.991], [-2.993, 3.008, -10.815], [-6.065, 2.951, -10.849], [-9.105, 3.002, -10.814], [-10.681, 4.147, -10.855], [-0.035, 2.957, -10.707], [-1.527, 0.111, -10.125], [-7.587, 0.116, -10.046], [-4.544, -0.025, -10.044], [-10.648, -0.018, -9.982], [-3.018, 0.079, -9.058], [-0.041, 0.094, -9.03], [-6.057, 0.091, -9.038], [-9.111, 0.077, -9.022], [-6.063, 2.887, -8.943], [-3.033, 2.887, -8.918], [-9.123, 2.89, -8.913], [-0.004, 2.873, -8.843], [-7.584, 2.929, -7.876], [-4.559, 2.929, -7.863], [-1.539, 2.932, -7.816], [-10.618, 2.934, -7.818], [-3.039, 5.764, -7.055], [-0.013, 5.763, -7.047], [-6.073, 5.761, -7.054], [-9.104, 5.761, -7.044], [-4.553, 4.558, -7.052], [-7.588, 4.55, -7.045], [-10.635, 4.572, -7.037], [-1.528, 4.555, -7.006], [-7.588, 1.348, -6.912], [-4.553, 1.347, -6.909], [-1.53, 1.34, -6.89], [-10.629, 1.341, -6.894], [-3.047, 0.15, -5.075], [0.002, 0.151, -5.075], [-9.106, 0.15, -5.076], [-6.076, 0.149, -5.081], [-3.038, 2.77, -4.931], [0.0, 2.77, -4.931], [-9.115, 2.77, -4.931], [-6.076, 2.77, -4.931], [-1.519, 1.561, -4.864], [-10.634, 1.561, -4.864], [-7.596, 1.561, -4.864], [-4.557, 1.561, -4.864], [-3.038, 4.38, -4.054], [0.0, 4.38, -4.054], [-9.115, 4.38, -4.054], [-6.076, 4.38, -4.054], [-1.519, 4.423, -3.02], [-10.634, 4.423, -3.02], [-7.596, 4.423, -3.02], [-4.557, 4.423, -3.02], [-1.519, 1.426, -2.931], [-10.634, 1.426, -2.931], [-7.596, 1.426, -2.931], [-4.557, 1.426, -2.931], [0.0, 1.469, -1.897], [-9.115, 1.469, -1.897], [-6.076, 1.469, -1.897], [-3.038, 1.469, -1.897], [-1.519, 4.288, -1.087], [-10.634, 4.288, -1.087], [-7.596, 4.288, -1.087], [-4.557, 4.288, -1.087], [0.0, 3.079, -1.02], [-9.115, 3.079, -1.02], [-6.076, 3.079, -1.02], [-3.038, 3.079, -1.02], [0.0, 5.69, -0.913], [-9.115, 5.69, -0.913], [-6.076, 5.69, -0.913], [-3.038, 5.69, -0.913], [-1.519, 4.504, 0.913], [-10.634, 4.504, 0.913], [-7.596, 4.504, 0.913], [-4.557, 4.504, 0.913], [-1.519, 1.308, 1.02], [-10.634, 1.308, 1.02], [-7.596, 1.308, 1.02], [-4.557, 1.308, 1.02], [0.0, 0.099, 1.087], [-9.115, 0.099, 1.087], [-6.076, 0.099, 1.087], [-3.038, 0.099, 1.087], [-1.519, 2.918, 1.897], [-10.634, 2.918, 1.897], [-7.596, 2.918, 1.897], [-4.557, 2.918, 1.897], [0.0, 2.961, 2.931], [-9.115, 2.961, 2.931], [-6.076, 2.961, 2.931], [-3.038, 2.961, 2.931], [0.0, 5.772, 3.02], [-9.115, 5.772, 3.02], [-6.076, 5.772, 3.02], [-3.038, 5.772, 3.02], [-10.634, 0.006, 4.054], [-7.596, 0.006, 4.054], [-4.557, 0.006, 4.054], [-1.519, 0.006, 4.054], [0.0, 2.826, 4.864], [-9.115, 2.826, 4.864], [-6.076, 2.826, 4.864], [-3.038, 2.826, 4.864], [-10.634, 1.616, 4.931], [-7.596, 1.616, 4.931], [-4.557, 1.616, 4.931], [-1.519, 1.616, 4.931], [-10.625, 4.232, 5.067], [-7.596, 4.236, 5.073], [-4.564, 4.236, 5.072], [-1.522, 4.237, 5.076], [-12.134, 3.036, 6.889], [-9.102, 3.038, 6.903], [-3.057, 3.052, 6.899], [-6.088, 3.047, 6.902], [-12.128, 5.623, 7.015], [-9.114, 5.64, 7.024], [-3.057, 5.651, 7.026], [-6.088, 5.645, 7.03], [-1.525, 4.449, 7.037], [-10.621, 4.419, 7.042], [-4.568, 4.443, 7.048], [-7.598, 4.438, 7.053], [-12.121, 1.442, 7.828], [-9.126, 1.452, 7.851], [-6.08, 1.462, 7.846], [-3.059, 1.469, 7.856], [-1.5, 1.483, 8.838], [-7.603, 1.491, 8.908], [-10.625, 1.494, 8.931], [-4.585, 1.508, 8.925], [-1.522, 4.315, 8.982], [-10.594, 4.257, 9.029], [-4.597, 4.326, 9.04], [-7.594, 4.336, 9.063], [-12.148, 4.351, 9.979], [-3.045, 4.295, 10.013], [-9.102, 4.228, 10.088], [-6.081, 4.486, 10.079], [-1.518, 1.352, 10.721], [-12.134, 0.177, 10.788], [-7.627, 1.411, 10.788], [-2.964, 2.667, 10.837], [-4.529, 1.53, 10.845], [-10.659, 1.413, 10.862], [-3.04, 0.112, 10.944], [-6.083, 0.308, 10.979], [-0.052, 2.862, 11.167], [-9.1, 2.616, 11.04], [-9.143, 0.031, 11.114], [-6.154, 2.929, 11.22], [-3.883, 4.326, 12.713], [-1.439, 1.181, 12.716], [-4.225, 1.559, 12.866], [-10.701, 1.069, 12.863], [-7.836, 4.559, 12.891], [-3.078, 0.054, 13.081], [-6.413, 3.34, 13.089], [-9.559, 5.369, 13.126], [-0.828, 3.04, 13.019], [-10.457, 3.919, 13.481], [-6.997, 1.399, 13.482], [-3.744, 3.17, 14.185], [-0.096, 0.72, 14.148], [-10.525, 2.263, 14.42], [-5.279, 1.337, 14.444], [-7.402, 5.549, 14.416], [-1.778, 4.72, 14.794], [-11.012, 4.576, 15.329], [-7.588, 2.069, 15.338], [-2.355, 1.263, 15.449], [-5.805, 3.761, 15.352], [-9.347, 0.445, 15.452], [-4.053, 5.382, 15.472], [-0.548, 2.819, 15.449], [-7.95, 4.413, 16.464], [-11.354, 1.133, 16.541], [-4.446, 1.948, 16.541], [-6.158, 0.23, 16.498], [-9.6, 2.751, 16.557], [-2.668, 3.511, 16.588], [-0.783, 5.262, 16.715], [-6.589, 2.62, 17.534], [-10.035, 5.11, 17.615], [-3.019, 0.121, 17.637], [-8.279, 0.937, 17.589], [-4.814, 4.265, 17.609], [-11.677, 3.429, 17.683], [-1.269, 1.801, 17.712], [-6.92, 4.966, 18.64], [-12.036, 0.005, 18.837], [-8.634, 3.322, 18.704], [-5.167, 0.827, 18.649], [-1.64, 4.141, 18.756], [-10.332, 1.652, 18.752], [-3.403, 2.477, 18.708], [-5.531, 3.142, 19.73], [-10.669, 3.97, 19.88], [-7.259, 1.483, 19.744], [-3.769, 4.806, 19.766], [-0.25, 2.316, 19.882], [-8.973, 5.635, 19.81], [-2.016, 0.658, 19.825], [-9.29, 2.179, 20.959], [-2.372, 3.0, 20.884], [-10.99, 0.531, 21.005], [-7.619, 3.828, 20.848], [-4.144, 1.339, 20.826], [-0.596, 4.668, 20.942], [-5.898, 5.482, 20.795], [-7.965, 0.376, 21.973], [-0.984, 1.193, 21.987], [-9.653, 4.51, 22.059], [-6.258, 2.029, 21.89], [-2.74, 5.336, 21.924], [-11.38, 2.854, 22.052], [-4.502, 3.683, 21.881], [-6.594, 4.363, 22.969], [-11.738, 5.195, 23.147], [-8.247, 2.709, 23.183], [-4.849, 0.2, 22.949], [-1.338, 3.517, 23.06], [-9.968, 1.053, 23.209], [-3.102, 1.86, 23.008]]}, "structure_relaxed_in_r2scan": {"lattice_angstrom": [[0.0, 5.808, 0.0], [-12.153, 0.0, 0.0], [0.26, 2.139, 41.622]], "species": ["V", "V", "V", "V", "V", "V", "V", "Ni", "Ni", "Ni", "Ni", "Ni", "Ni", "Ni", "Ni", "Ni", "Ni", "Ni", "Ni", "Ni", "Ni", "Ga", "V", "V", "V", "V", "V", "O", "Ga", "V", "Ga", "Ga", "O", "O", "O", "O", "O", "O", "O", "O", "O", "O", "O", "O", "Ga", "Ga", "Ga", "O", "Ga", "Ga", "Ga", "Ga", "Ga", "O", "O", "O", "O", "O", "O", "O", "O", "Ga", "Ga", "Ga", "Ga", "Ga", "Ga", "Ga", "Ga", "O", "O", "O", "O", "O", "O", "O", "O", "O", "O", "O", "O", "O", "O", "O", "O", "Ga", "Ga", "Ga", "Ga", "Ga", "Ga", "Ga", "Ga", "O", "O", "O", "O", "O", "O", "O", "O", "Ga", "Ga", "Ga", "Ga", "Ga", "Ga", "Ga", "Ga", "O", "O", "O", "O", "O", "O", "O", "O", "O", "O", "O", "O", "O", "O", "O", "O", "Ga", "Ga", "Ga", "Ga", "Ga", "Ga", "Ga", "Ga", "O", "O", "O", "O", "O", "O", "O", "O", "Ga", "Ga", "Ga", "Ga", "Ga", "Ga", "Ga", "Ga", "O", "O", "O", "O", "O", "O", "O", "O", "O", "O", "O", "O", "O", "O", "O", "O", "Ga", "Ga", "Ga", "Ga", "Ga", "Ga", "Ga", "Ga", "O", "O", "O", "O", "O", "O", "O", "O", "Ga", "Ga", "Ga", "Ga", "Ga", "O", "Ga", "O", "Ga", "Ga", "O", "O", "O", "O", "O", "O", "O", "O", "O", "O", "O", "V", "Ga", "V", "Ga", "O", "O", "V", "V", "V", "V", "V", "Ga", "Ni", "Ni", "Ni", "Ni", "Ni", "Ni", "Ni", "Ni", "Ni", "Ni", "Ni", "Ni", "Ni", "Ni", "V", "V", "V", "V", "V", "V", "V", "Ni", "Ni", "Ni", "Ni", "Ni", "Ni", "Ni", "Ni", "Ni", "Ni", "Ni", "Ni", "Ni", "Ni", "V", "V", "V", "V", "V", "V", "V", "Ni", "Ni", "Ni", "Ni", "Ni", "Ni", "Ni", "Ni", "Ni", "Ni", "Ni", "Ni", "Ni", "Ni"], "cartesian_positions_angstrom": [[-5.535, 0.453, -17.564], [-2.068, 3.775, -17.491], [-3.746, 2.091, -17.52], [-0.305, 5.443, -17.442], [-10.699, 1.307, -17.382], [-7.236, 4.6, -17.494], [-8.939, 2.923, -17.374], [-5.851, 2.785, -16.549], [-0.741, 1.992, -16.389], [-4.199, 4.466, -16.455], [-11.042, 3.718, -16.307], [-2.455, 0.334, -16.365], [-9.227, 5.328, -16.206], [-7.507, 1.158, -16.183], [-4.621, 0.95, -15.376], [-1.129, 4.381, -15.333], [-7.816, 3.364, -15.271], [-11.432, 0.175, -15.229], [-9.635, 1.844, -15.163], [-6.229, 5.042, -15.281], [-2.85, 2.613, -15.227], [-11.849, 2.562, -14.384], [-5.234, 3.085, -14.339], [-3.23, 4.842, -14.32], [-9.684, 4.233, -14.139], [-1.624, 0.783, -14.096], [-7.699, 1.644, -13.37], [-3.555, 3.249, -13.364], [-0.097, 4.684, -13.242], [-7.497, 4.494, -13.093], [-10.638, 0.839, -13.022], [-4.699, 0.922, -13.006], [-8.935, -0.03, -12.904], [-6.46, 0.253, -12.747], [-2.895, 0.203, -12.842], [-6.27, 2.976, -12.736], [-8.902, 3.109, -12.698], [-4.54, 1.568, -11.1], [-10.684, 1.517, -11.123], [-1.512, 1.742, -11.017], [-1.506, 4.256, -10.939], [-7.554, 4.314, -10.893], [-4.536, 4.193, -10.869], [-7.64, 1.728, -10.911], [-3.018, 3.011, -10.864], [-6.06, 2.976, -10.793], [-9.106, 3.013, -10.78], [-10.664, 4.142, -10.764], [-0.035, 2.962, -10.741], [-1.532, 0.111, -10.114], [-7.59, 0.127, -10.02], [-4.543, 0.011, -10.001], [-10.651, 0.003, -9.974], [-3.013, 0.096, -9.004], [-0.041, 0.092, -8.997], [-6.064, 0.103, -8.98], [-9.118, 0.087, -8.975], [-6.067, 2.9, -8.872], [-3.041, 2.891, -8.904], [-9.12, 2.894, -8.853], [-0.004, 2.866, -8.839], [-7.589, 2.937, -7.841], [-4.544, 2.938, -7.85], [-1.542, 2.932, -7.844], [-10.634, 2.941, -7.818], [-3.033, 5.76, -7.054], [-0.018, 5.759, -7.052], [-6.071, 5.759, -7.043], [-9.113, 5.758, -7.039], [-4.55, 4.555, -6.987], [-7.591, 4.552, -6.977], [-10.643, 4.564, -6.978], [-1.527, 4.542, -6.969], [-7.592, 1.346, -6.868], [-4.55, 1.35, -6.869], [-1.53, 1.344, -6.863], [-10.636, 1.343, -6.862], [-3.042, 0.16, -5.039], [-0.004, 0.161, -5.04], [-9.112, 0.161, -5.036], [-6.075, 0.161, -5.039], [-3.038, 2.77, -4.931], [0.0, 2.77, -4.931], [-9.115, 2.77, -4.931], [-6.076, 2.77, -4.931], [-1.519, 1.561, -4.864], [-10.634, 1.561, -4.864], [-7.596, 1.561, -4.864], [-4.557, 1.561, -4.864], [-3.038, 4.38, -4.054], [0.0, 4.38, -4.054], [-9.115, 4.38, -4.054], [-6.076, 4.38, -4.054], [-1.519, 4.423, -3.02], [-10.634, 4.423, -3.02], [-7.596, 4.423, -3.02], [-4.557, 4.423, -3.02], [-1.519, 1.426, -2.931], [-10.634, 1.426, -2.931], [-7.596, 1.426, -2.931], [-4.557, 1.426, -2.931], [0.0, 1.469, -1.897], [-9.115, 1.469, -1.897], [-6.076, 1.469, -1.897], [-3.038, 1.469, -1.897], [-1.519, 4.288, -1.087], [-10.634, 4.288, -1.087], [-7.596, 4.288, -1.087], [-4.557, 4.288, -1.087], [0.0, 3.079, -1.02], [-9.115, 3.079, -1.02], [-6.076, 3.079, -1.02], [-3.038, 3.079, -1.02], [0.0, 5.69, -0.913], [-9.115, 5.69, -0.913], [-6.076, 5.69, -0.913], [-3.038, 5.69, -0.913], [-1.519, 4.504, 0.913], [-10.634, 4.504, 0.913], [-7.596, 4.504, 0.913], [-4.557, 4.504, 0.913], [-1.519, 1.308, 1.02], [-10.634, 1.308, 1.02], [-7.596, 1.308, 1.02], [-4.557, 1.308, 1.02], [0.0, 0.099, 1.087], [-9.115, 0.099, 1.087], [-6.076, 0.099, 1.087], [-3.038, 0.099, 1.087], [-1.519, 2.918, 1.897], [-10.634, 2.918, 1.897], [-7.596, 2.918, 1.897], [-4.557, 2.918, 1.897], [0.0, 2.961, 2.931], [-9.115, 2.961, 2.931], [-6.076, 2.961, 2.931], [-3.038, 2.961, 2.931], [0.0, 5.772, 3.02], [-9.115, 5.772, 3.02], [-6.076, 5.772, 3.02], [-3.038, 5.772, 3.02], [-10.634, 0.006, 4.054], [-7.596, 0.006, 4.054], [-4.557, 0.006, 4.054], [-1.519, 0.006, 4.054], [0.0, 2.826, 4.864], [-9.115, 2.826, 4.864], [-6.076, 2.826, 4.864], [-3.038, 2.826, 4.864], [-10.634, 1.616, 4.931], [-7.596, 1.616, 4.931], [-4.557, 1.616, 4.931], [-1.519, 1.616, 4.931], [-10.622, 4.223, 5.031], [-7.598, 4.227, 5.038], [-4.564, 4.227, 5.035], [-1.518, 4.227, 5.036], [-12.13, 3.035, 6.858], [-9.101, 3.035, 6.874], [-3.05, 3.054, 6.861], [-6.092, 3.043, 6.87], [-12.123, 5.628, 6.951], [-9.109, 5.648, 6.979], [-3.052, 5.658, 6.964], [-6.089, 5.649, 6.968], [-1.52, 4.453, 7.03], [-10.615, 4.422, 7.045], [-4.564, 4.447, 7.044], [-7.597, 4.438, 7.054], [-12.116, 1.432, 7.817], [-9.115, 1.448, 7.863], [-6.093, 1.451, 7.844], [-3.048, 1.466, 7.842], [-1.492, 1.471, 8.801], [-7.6, 1.48, 8.903], [-10.625, 1.49, 8.898], [-4.58, 1.504, 8.866], [-1.515, 4.319, 8.942], [-10.588, 4.268, 8.996], [-4.585, 4.332, 8.986], [-7.593, 4.332, 9.017], [-12.145, 4.349, 9.964], [-3.041, 4.305, 9.996], [-9.092, 4.231, 10.074], [-6.073, 4.457, 10.048], [-1.512, 1.366, 10.72], [-12.134, 0.188, 10.725], [-7.601, 1.4, 10.837], [-2.962, 2.66, 10.744], [-4.53, 1.536, 10.808], [-10.656, 1.413, 10.864], [-3.03, 0.123, 10.888], [-6.056, 0.291, 10.878], [-0.045, 2.856, 11.122], [-9.099, 2.61, 10.979], [-9.145, 0.034, 11.071], [-6.14, 2.904, 11.14], [-3.979, 4.339, 12.586], [-1.47, 1.192, 12.689], [-4.243, 1.561, 12.764], [-10.713, 1.063, 12.814], [-7.83, 4.526, 12.828], [-3.137, 0.044, 13.032], [-6.457, 3.28, 13.068], [-9.525, 5.376, 13.123], [-0.774, 3.042, 13.031], [-10.469, 3.924, 13.436], [-7.042, 1.376, 13.257], [-3.842, 3.222, 14.078], [-0.082, 0.756, 14.151], [-10.481, 2.242, 14.388], [-5.29, 1.3, 14.361], [-7.423, 5.583, 14.342], [-1.787, 4.679, 14.715], [-10.949, 4.584, 15.305], [-7.528, 2.034, 15.383], [-2.339, 1.24, 15.38], [-5.801, 3.74, 15.311], [-9.33, 0.467, 15.452], [-4.071, 5.368, 15.411], [-0.491, 2.796, 15.443], [-7.94, 4.392, 16.424], [-11.337, 1.104, 16.547], [-4.43, 1.922, 16.471], [-6.125, 0.208, 16.464], [-9.584, 2.724, 16.542], [-2.653, 3.469, 16.52], [-0.778, 5.223, 16.642], [-6.563, 2.604, 17.528], [-10.017, 5.091, 17.601], [-3.009, 0.091, 17.567], [-8.24, 0.926, 17.575], [-4.799, 4.251, 17.582], [-11.677, 3.41, 17.651], [-1.288, 1.771, 17.638], [-6.913, 4.966, 18.621], [-12.05, 0.01, 18.781], [-8.622, 3.321, 18.681], [-5.155, 0.826, 18.625], [-1.654, 4.139, 18.698], [-10.322, 1.655, 18.733], [-3.411, 2.479, 18.667], [-5.522, 3.134, 19.74], [-10.684, 3.953, 19.854], [-7.254, 1.463, 19.749], [-3.773, 4.8, 19.755], [-0.266, 2.301, 19.846], [-8.978, 5.61, 19.8], [-2.031, 0.642, 19.788], [-9.318, 2.187, 20.943], [-2.404, 3.012, 20.862], [-11.03, 0.538, 20.974], [-7.628, 3.843, 20.843], [-4.161, 1.354, 20.837], [-0.637, 4.682, 20.912], [-5.901, 5.5, 20.807], [-7.992, 0.411, 21.962], [-1.033, 1.226, 21.972], [-9.697, 4.549, 22.037], [-6.286, 2.072, 21.903], [-2.778, 5.378, 21.934], [-11.427, 2.883, 22.027], [-4.534, 3.728, 21.903], [-6.636, 4.375, 23.009], [-11.793, 5.212, 23.132], [-8.305, 2.731, 23.17], [-4.889, 0.221, 22.986], [-1.39, 3.543, 23.059], [-10.024, 1.064, 23.195], [-3.139, 1.888, 23.036]]}}], "notes_on_the_results": {"notes": ["in cells 1, 2, 3 and 4 one or more of the contact's atoms have at least four O neighbours, as in their oxide, which the mixed layer's thickness can miss; the barrier is that of this reacted interface", "at electron barriers under 0.31 eV the Fermi level is inside r²SCAN's own conduction band, whose electrons may hold the barrier up", "in 2 of its 4 cells the two crystals have mixed, so the interface isn't abrupt: the barrier there is that of the mixed layer found, and not of the contact's own crystal and face, and the interface energy includes the heat of that reaction, as far as this thin cell and short search let it go", "the search could add or remove atoms at the chemical potentials given, as if from a reservoir, and the interface energy includes what that gained; had the two crystals been their only source, with pure elements left over, the same cells would give 1.87 J/m², or less if those elements reacted in turn", "the valence edge is the highest level on the k-mesh, without spin–orbit coupling, so the gap and the hole barrier may be a little over this method's converged values"]}, "run_times": ["structure search with the learned potential PET-MAD, 8 runs (195 to 270 atoms): 1,126 to 2,364 s each on 16 vCPUs (AMD EPYC).", "r²SCAN relaxation, 4 runs (199 to 270 atoms): 394 to 1,119 s each on 16 vCPUs (AMD EPYC, Intel Xeon).", "r²SCAN single point (229 atoms): 539 s on 60 vCPUs (AMD EPYC).", "r²SCAN single point, 2 runs (199 to 202 atoms): 298 to 385 s each on 16 vCPUs (AMD EPYC).", "r²SCAN single point (270 atoms): 357 s on 60 vCPUs (Intel Xeon)."]}